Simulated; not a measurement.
{"formula": "TiRhPtSn", "space_group": "I-4m2", "property": "a calculation that gave no result", "of": {"calculation": "magnetocrystalline anisotropy", "settings": {"functional": "r2SCAN", "self-consistent": false}}, "method": {"name": "magnetocrystalline anisotropy, for the crystal as relaxed in r²SCAN", "program": "dft"}, "caution": "The crystal's structure or ground state is in some doubt; see the notes after the results.", "structure": {"cell": {"a": 4.095, "c": 7.644}, "sites": [["Ti", "2a", 0, 0, 0], ["Rh", "2c", 0, 0.5, 0.25], ["Pt", "2d", 0, 0.5, 0.75], ["Sn", "2b", 0, 0, 0.5]], "relaxed_in": "r²SCAN", "starting_structure": "a calculated one from the Alexandria database"}, "ground_state": {"method": "r²SCAN", "program": "dft", "energy_above_hull_meV_per_atom": 108, "magnetic_order": "ferromagnetic"}, "notes_on_the_results": {"notes": ["The anisotropy is not settled, since the spins' response to spin–orbit coupling could not be solved.", "The remaining notes are on the crystal's structure and ground state.", "DFT often gives a metal weak moments that the real one lacks, so this one's may not be real."]}, "run_times": {"this_calculation": ["r²SCAN single point with force-theorem magnetic anisotropy, stopped by an error (4 atoms, 600 k-points, spin-polarised): 8 s on 16 vCPUs (AMD EPYC)."]}}